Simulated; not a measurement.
{"formula": "ScMn12", "space_group": "I-4m2", "property": "Bader charges", "method": {"name": "r²SCAN, with Bader's analysis of the density", "program": "our DFT code", "known_error": "In our tests on over 100 crystals, our DFT code's and VASP's mean charges of an element differed by 0.01 e in the median, and by about 0.3 e at most, in perchlorates, where our DFT code's match a calculation with all the electrons."}, "notes": ["Sites are numbered by element in the order of the structure's list, and are given only where an element's atoms differ by 0.05 e or more.", "A Bader charge is not an oxidation state: in a salt it's usually smaller, and in an alloy it also counts how the atoms share the space.", "Our own script averages the atoms' charges, and gives any maximum of the density on a bond between two like atoms of a non-metal or metalloid to those atoms.", "Electrons between the atoms, as in an electride, count as an atom's unless the density has a maximum there.", "The remaining notes are on the crystal's structure and ground state.", "r²SCAN can give a metal moments that are too large, or that the real one lacks, and can choose the wrong order.", "r²SCAN's large moments on Mn made several metals' volumes over 5% too large in our tests."], "structure": {"cell": {"a": 8.947, "c": 4.991}, "sites": [["Sc", "2a", 0, 0, 0], ["Mn", "8h", 0.2473, 0.7473, 0.25], ["Mn", "8i", 0.2171, 0, 0.5288], ["Mn", "8i", 0.3499, 0, 0.0343]], "relaxed_in": "r²SCAN", "starting_structure": "a calculated one from the Open Quantum Materials Database"}, "values": {"mean_charges_e": {"Sc": 1.57, "Mn": -0.13}, "charges_of_unlike_sites_e": {"Mn1": -0.25, "Mn2": -0.2, "Mn3": 0.06}, "mean_basin_volumes_Å3": {"Sc": 12.4, "Mn": 15.6}}, "ground_state": {"method": "r²SCAN", "program": "our DFT code", "energy_above_hull_meV_per_atom": 33, "magnetic_order": "antiferromagnetic"}, "notes_on_the_results": {"notes": ["The remaining notes are on the crystal's structure and ground state.", "The crystal's relaxation began in space group I4/mmm with 13 atoms in the primitive cell, and didn't keep that symmetry."]}, "run_times": {"this_property": ["Our DFT code, r²SCAN single point with Bader charges (26 atoms, 250 k-points, spin-polarised): 98 s on 16 vCPUs (AMD EPYC)."]}}